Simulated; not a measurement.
{"formula": "Zr2OsPtSb2", "space_group": "I-42d", "property": "Bader charges", "method": {"name": "r²SCAN, with Bader's analysis of the density", "program": "our DFT code", "known_error": "In our tests on over 100 crystals, our DFT code's and VASP's mean charges of an element differed by 0.01 e in the median, and by about 0.3 e at most, in perchlorates, where our DFT code's match a calculation with all the electrons."}, "notes": ["A Bader charge is not an oxidation state: in a salt it's usually smaller, and in an alloy it also counts how the atoms share the space.", "Our own script averages the atoms' charges, and gives any maximum of the density on a bond between two like atoms of a non-metal or metalloid to those atoms.", "The values leave out spin–orbit coupling.", "The remaining notes are on the crystal's structure and ground state.", "The gap in r²SCAN is typically 20 to 30% too narrow, by our tests."], "values": {"mean_charges_e": {"Zr": 1.67, "Os": -1.56, "Pt": -1.62, "Sb": -0.08}, "mean_basin_volumes_Å3": {"Zr": 14.7, "Os": 24.7, "Pt": 25.3, "Sb": 24.6}}, "structure": {"cell": {"a": 6.363, "c": 12.701}, "sites": [["Zr", "8d", 0.249, 0.25, 0.125], ["Os", "4a", 0, 0, 0], ["Pt", "4b", 0, 0, 0.5], ["Sb", "8d", 0.7603, 0.25, 0.125]], "relaxed_in": "r²SCAN", "starting_structure": "a calculated one from the Open Quantum Materials Database"}, "ground_state": {"method": "r²SCAN", "program": "our DFT code", "energy_above_hull_meV_per_atom": 0, "magnetic_order": "none"}, "run_times": {"this_property": ["Our DFT code, r²SCAN single point with Bader charges (12 atoms, 147 k-points): 33 s on 4 vCPUs (AMD EPYC)."]}}